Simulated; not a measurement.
{"formula": "Na4HgAs2", "space_group": "R-3m", "property": "band gap", "method": {"name": "HSE06, without phonons or spin–orbit coupling, but for the values that name the coupling", "program": "dft", "known_error": "In our tests on 150 semiconductors to which it gave 1 to 4 eV, HSE06 missed the measured gap by 0.3 eV on average, and was up to about 1 eV too narrow in ionic ones."}, "notes": ["The change that spin–orbit coupling makes to the gap is from HSE06 made self-consistent with it.", "In our tests on 16 gaps under 4 eV, HSE06 with the coupling was 0.2 eV narrower than measured on average, and it can be 1 eV narrower in an ionic crystal.", "Coordinates of k are in the reciprocal axes of the conventional cell."], "values": {"band_gap_eV": 1.22, "gap_type": "indirect", "valence_top_at": "zone-boundary point k = (0, 0, 1.5)", "conduction_bottom_at": "Γ", "least_direct_gap_eV": 1.4, "least_direct_gap_at": "Γ", "band_gap_with_spin_orbit_eV": 1.13, "least_direct_gap_with_spin_orbit_eV": 1.32}, "structure": {"cell": {"a": 5.057, "c": 26.174}, "sites": [["Na", "6c", 0, 0, 0.2073], ["Na", "6c", 0, 0, 0.4012], ["Hg", "3a", 0, 0, 0], ["As", "6c", 0, 0, 0.0947]], "relaxed_in": "r²SCAN+rVV10", "starting_structure": "a calculated one, made by putting other elements into a structure from the Materials Project or the Crystallography Open Database and relaxing it with the learned potential PET-OMat"}, "ground_state": {"method": "r²SCAN+rVV10", "program": "dft", "energy_above_hull_meV_per_atom": 0, "band_gap_eV": 0.94, "band_gap_with_spin_orbit_eV": 0.85, "magnetic_order": "none"}, "run_times": {"this_property": ["HSE06 single point with band energies, 2 runs (7 atoms): 7 s (25 k-points, bands at 1 k-point) and 15 s (81 k-points, bands at 4 k-points) on 16 vCPUs (AMD EPYC).", "HSE06+SOC single point with band energies (7 atoms, 25 k-points, bands at 1 k-point): 37 s on 16 vCPUs (AMD EPYC).", "Together these used 16 vCPU-minutes."]}}